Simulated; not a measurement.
{"formula": "Li2CaIn", "space_group": "Fm-3m", "property": "Bader charges", "method": {"name": "r²SCAN, with Bader's analysis of the density", "program": "our DFT code", "known_error": "In our tests on over 100 crystals, our DFT code's and VASP's mean charges of an element differed by 0.01 e in the median, and by about 0.3 e at most, in perchlorates, where our DFT code's match a calculation with all the electrons."}, "notes": ["A Bader charge is not an oxidation state: in a salt it's usually smaller, and in an alloy it also counts how the atoms share the space.", "Our own script averages the atoms' charges, and gives any maximum of the density on a bond between two like atoms of a non-metal or metalloid to those atoms.", "Electrons between the atoms, as in an electride, count as an atom's unless the density has a maximum there."], "structure": {"cell": {"a": 7.067}, "sites": [["Li", "8c", 0.25, 0.25, 0.25], ["Ca", "4a", 0, 0, 0], ["In", "4b", 0.5, 0.5, 0.5]], "relaxed_in": "r²SCAN", "starting_structure": "a calculated one from the Materials Project"}, "values": {"mean_charges_e": {"Li": 0.83, "Ca": 1.24, "In": -2.91}, "mean_basin_volumes_Å3": {"Li": 4.1, "Ca": 17.1, "In": 62.8}}, "ground_state": {"method": "r²SCAN", "program": "our DFT code", "energy_above_hull_meV_per_atom": 0, "magnetic_order": "none"}, "run_times": {"this_property": ["Our DFT code, r²SCAN single point with Bader charges (4 atoms, 13×13×13 k-mesh): 7 s on 4 vCPUs (Intel Xeon)."]}}